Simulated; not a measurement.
{"formula": "Fe3Zn4", "space_group": "P6_3/m", "property": "Bader charges", "method": {"name": "r²SCAN, with Bader's analysis of the density", "program": "our DFT code", "known_error": "In our tests on over 100 crystals, our DFT code's and VASP's mean charges of an element differed by 0.01 e in the median, and by about 0.3 e at most, in perchlorates, where our DFT code's match a calculation with all the electrons."}, "notes": ["A Bader charge is not an oxidation state: in a salt it's usually smaller, and in an alloy it also counts how the atoms share the space.", "Our own script averages the atoms' charges, and gives any maximum of the density on a bond between two like atoms of a non-metal or metalloid to those atoms.", "Electrons between the atoms, as in an electride, count as an atom's unless the density has a maximum there.", "The remaining notes are on the crystal's structure and ground state.", "r²SCAN puts the magnetic metals Cr, Fe and Co too low in energy beside many of their compounds, so one that has been made can seem unstable, most of all where that element is among its competing phases.", "r²SCAN can give a metal moments that are too large, or that the real one lacks, and can choose the wrong order."], "caution": "The crystal's structure or ground state is in some doubt; see the notes after the results.", "values": {"mean_charges_e": {"Fe": 0.06, "Zn": -0.04}, "mean_basin_volumes_Å3": {"Fe": 12.3, "Zn": 13.4}}, "structure": {"cell": {"a": 7.005, "c": 4.269}, "sites": [["Fe", "6h", 0.0428, 0.2199, 0.25], ["Zn", "2c", "1/3", "2/3", 0.25], ["Zn", "6h", 0.4707, 0.3814, 0.25]], "relaxed_in": "r²SCAN", "starting_structure": "a calculated one from the Open Quantum Materials Database"}, "ground_state": {"method": "r²SCAN", "program": "our DFT code", "energy_above_hull_meV_per_atom": 43, "magnetic_order": "antiferromagnetic"}, "notes_on_the_results": {"notes": ["The remaining notes are on the crystal's structure and ground state.", "Another structure of this formula, one from OQMD in space group P6_3/m too but with its atoms arranged differently, lies 10 meV per atom below the crystal.", "In its magnetic order, a distortion strains the crystal by up to 1.1% and shifts atoms by up to 0.08 Å, which is averaged out in the structure that is given."]}, "run_times": {"this_property": ["Our DFT code, r²SCAN single point with Bader charges (28 atoms, 288 k-points, spin-polarised): 2.8 min on 16 vCPUs (AMD EPYC)."]}}